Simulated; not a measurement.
{"formula": "Cu3NbSe4", "space_group": "P-43m", "property": "effective masses", "method": {"name": "r²SCAN without spin–orbit coupling or phonons, as the bare bands' conductivity masses, averaged over each edge's carriers at 300 K", "program": "The DFT code and BoltzTraP2 26.3.1", "known_error": "In our tests against HSE06 with spin–orbit coupling, r²SCAN's mean masses were 8% off for the electrons of 12 semiconductors and 13% off for the holes of nine, which were mostly too light."}, "notes": ["The distance to the next band is the least at one k-point, among the states within 0.1 eV of the edge.", "Spin–orbit coupling splits a degenerate valence top, and in our tests on nine cubic crystals made the holes' density-of-states mass 1.8 times lighter.", "The remaining notes are on the crystal's structure and ground state.", "r²SCAN puts Cu's and Ag's filled d levels too high, so such a compound's gap is typically 0.6 to 1.1 eV too narrow, and can close."], "values": {"electron_mass_mₑ": 1.1, "electron_density_of_states_mass_mₑ": 2.5, "effective_density_of_conduction_states_at_300_K_per_cm3": 9.8e+19, "conduction_bottom_at": "X", "distance_to_the_next_conduction_band_eV": 0.51, "hole_mass_mₑ": 0.82, "hole_density_of_states_mass_mₑ": 1.9, "effective_density_of_valence_states_at_300_K_per_cm3": 6.3e+19, "valence_top_at": "R", "distance_to_the_next_valence_band_eV": 0.0}, "structure": {"cell": {"a": 5.663}, "sites": [["Cu", "3c", 0, 0.5, 0.5], ["Nb", "1b", 0.5, 0.5, 0.5], ["Se", "4e", 0.2505, 0.2505, 0.2505]], "relaxed_in": "r²SCAN", "starting_structure": "a calculated one from the Materials Project"}, "ground_state": {"method": "r²SCAN", "program": "dft", "energy_above_hull_meV_per_atom": 0, "magnetic_order": "none"}, "notes_on_the_results": {"notes": ["Three bands meet at the valence top."]}, "run_times": {"this_property": ["r²SCAN single point with band energies, 4 runs (8 atoms, 54 k-points): from 6 s (bands at 20 k-points) to 26 s (bands at 153 k-points) on 4 vCPUs, summing to 74 s.", "r²SCAN single point with band energies, 2 runs (8 atoms, 54 k-points, bands at 320 k-points): 18 to 35 s each on 16 vCPUs.", "BoltzTraP2, band interpolation and Boltzmann transport (8 atoms, 6 bands, 267 irreducible k-points): 10 s on 4 vCPUs (AMD EPYC).", "Together these used 20 vCPU-minutes."]}}